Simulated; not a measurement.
{"formula": "YMn2Pd9", "space_group": "P4/mmm", "property": "magnetic ground state among collinear orders", "method": {"name": "r²SCAN", "program": "dft", "known_error": "On metals of V to Ni other than oxides and halides in our tests, it told rightly whether a magnet has a net moment or is an antiferromagnet in 82 of 96, made strong magnets' net moments 14% too large on average, and gave moments to 13 of 22 that have no magnetic order. Its competing phases and elements may have used any of our builds. Put on one zero, their energies agreed within 0.13 meV per atom in nine of ten, but about one magnetic run in fifty ended in another state."}, "notes": ["The moments are spins alone, and a site's is that within a sphere whose radius is about 0.4 of its atom's shortest bond.", "A label such as Pd2 counts that element's sites, in the structure's order.", "Plain r²SCAN's moments in the antiferromagnetic metals that we tested were about right where the measured ones are large, but 1 to 2 μB too high where those are about 2 μB or less. Plain r²SCAN also gives moments, small or large, to many metals that have no magnetic order."], "caution": "Some of these results are doubtful; see the notes after them.", "values": {"magnetic_order": "antiferromagnetic", "kind_of_order_is_decided_in_this_method": true, "net_moment_μB_per_formula_unit": 0.0, "site_moments_μB": {"Mn": [4.19, -4.19], "Pd2": [0.23, -0.23], "Pd3": [0.2, -0.2], "Pd4": [0.1, -0.1]}, "list_of_orders": [{"order": "the ground state's order (spins opposed in none of the Mn–Mn pairs at 3.77 Å, none at 3.99 Å and all at 8.04 Å)", "energy_meV_per_magnetic_atom": -7.4}, {"order": "parallel spins", "energy_meV_per_magnetic_atom": 0}, {"order": "spins opposed in none of the Mn–Mn pairs at 3.77 Å, 1/4 at 3.99 Å and none at 8.04 Å", "energy_meV_per_magnetic_atom": 17.4}, {"order": "spins opposed in all of the Mn–Mn pairs at 3.77 Å, half at 3.99 Å and none at 8.04 Å", "energy_meV_per_magnetic_atom": 35}]}, "structure": {"cell": {"a": 3.987, "c": 11.809}, "sites": [["Y", "1a", 0, 0, 0], ["Mn", "2g", 0, 0, 0.3406], ["Pd", "1c", 0.5, 0.5, 0], ["Pd", "2e", 0, 0.5, 0.5], ["Pd", "2h", 0.5, 0.5, 0.3388], ["Pd", "4i", 0, 0.5, 0.1791]], "relaxed_in": "r²SCAN", "starting_structure": "a calculated one from the Alexandria database"}, "ground_state": {"method": "r²SCAN", "program": "dft", "energy_above_hull_meV_per_atom": 18}, "notes_on_the_results": {"notes": ["By their coarse meshes of k-points, the list's energies can be several meV off.", "Spins are parallel out to 7.97 Å, and opposed in all of the Mn–Mn pairs at 8.04 Å and in none at 8.82 Å. The spins form (001) layers 3.8 to 8.0 Å apart, two up and two down.", "This is the lowest state found from 13 collinear starts. The list's distances and energies, per Mn, are from rougher runs with fewer k-points, on the structure relaxed from parallel spins. With the full k-points, and relaxed only where that promised a gain, this state lies 8.0 meV per Mn below parallel spins. Relaxing this order promised next to no gain, so its structure is the one to which the parallel start relaxed. The list leaves out further states, from +36 up."]}}